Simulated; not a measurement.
{"material": "amorphous Si₆₃Ba₃₇ oxynitride with 51% N", "family": "silicate glasses and oxynitrides", "design": {"base": "Si", "second": "Ba", "second_percent": 37, "third": null, "third_percent": 0, "fourth": null, "fourth_percent": 0, "nitrogen": 51}, "nominal_atomic_percent": {"Ba": 16.1, "N": 28.81, "O": 27.68, "Si": 27.41}, "method": "One cell of this glass, which learned potentials quenched from the melt and DFT then relaxed. One cell's values scatter about the glass's. Springs kept the hot anions from pairing. So fast a quench leaves more disorder than a real glass has, and the composition may really crystallise or unmix. VASP then calculated the cells in r²SCAN+rVV10 at one k-point, without spin. A cell counts as relaxed if no force is over 0.15 eV/Å. A learned potential proposes how the ions follow a strain or a field, and directions in which it slides are pinned. That can leave one cell's modulus a fifth too high. The moduli are Voigt's averages, an upper bound. Neighbours are counted within 1.32 times the cation's usual distance to its three nearest anions, and their means are over the cations. The mean bond length averages each kind of bond's median. The formation energy is from the elements' crystals and molecules, whose runs had their own cutoff and k-meshes, with no correction. The electrons' responses are plain r²SCAN's. The spectrum is of independent electrons on a finer mesh, with the empty bands raised by HSE06's shift. Tauc's line is fitted where α is 30,000 to 200,000 per cm, and no gap is given where it ends well below the cells' lowest transitions. The index is at 633 nm, from ε∞ in a finite field, with that spectrum's dispersion.", "check_against_measurements": {"summary": "Against measurements on dense films and bulk glasses of oxides and oxynitrides, this method's mean error, and its root-mean-square error in a change, were: density 1% low and 5% (45 cases); Young's modulus 18% low and 21% (29 cases); index 1% high and 3% (34 cases); dielectric constant κ 3% low and 37% (76 cases); Tauc gap 13% low and 23% (31 cases, and 1 with no value). Over amorphous materials of all sorts, they were 1% high and 2% for 50 bond lengths, and 1% high and 13% for 53 coordination numbers. No formation energy or thermal conductivity was compared.", "properties": {"density": {"bar": "met", "least_change_taken_as_resolved": "12%"}, "Young's modulus": {"bar": "missed, with an error in a change of 21% (23% among films), against a bar of 11% and 64% for predicting no change", "least_change_taken_as_resolved": "26%"}, "refractive index": {"bar": "missed, with an error in a change of 4.1% among films, against a bar of 3.5% and 19% for predicting no change", "least_change_taken_as_resolved": "7%"}, "dielectric constant κ": {"bar": "missed, with an error in a change of 37% (45% among films), against a bar of 15% and 90% for predicting no change", "least_change_taken_as_resolved": "45%"}, "Tauc gap": {"bar": "missed, with an error in a change of 23%, against a bar of 9% and 39% for predicting no change", "least_change_taken_as_resolved": "26%"}, "mean bond length": {"bar": "missed, with an error in a change of 2.7% among films, against a bar of 2% and 22% for predicting no change", "least_change_taken_as_resolved": "4%"}, "mean coordination number": {"bar": "missed, with an error in a change of 13% (15% among films), against a bar of 10% and 69% for predicting no change", "least_change_taken_as_resolved": "17%"}}}, "atoms_in_the_cell": {"Ba": 15, "N": 28, "O": 27, "Si": 27}, "density_g_per_cm3": 4.097, "youngs_modulus_gpa": 84.365, "mean_coordination": 5.19, "mean_bond_length_angstrom": 2.299, "formation_energy_ev_per_atom": -2.134, "bulk_modulus_gpa": 73.809, "shear_modulus_gpa": 32.213, "failures": [], "structure_from_the_learned_potential": {"cubic_cell_side_angstrom": 11.402, "positions_angstrom": {"Ba": [[10.923, 3.018, 9.816], [5.136, 3.782, 2.545], [9.462, 7.984, 8.176], [7.858, 6.309, 0.326], [2.404, 0.481, 0.62], [2.25, 6.668, 4.018], [6.157, 6.912, 4.715], [1.919, 6.142, 7.892], [9.845, 0.556, 2.274], [1.849, 7.479, 11.37], [3.297, 0.419, 4.731], [3.531, 2.493, 8.656], [6.98, 10.535, 6.313], [6.824, 1.745, 10.262], [0.274, 2.873, 5.871]], "N": [[4.42, 7.389, 6.776], [7.228, 11.263, 1.094], [2.671, 3.986, 1.669], [6.682, 4.342, 5.187], [10.669, 9.377, 5.953], [1.965, 8.42, 6.121], [9.514, 0.616, 5.783], [4.939, 6.71, 0.174], [6.511, 9.003, 10.879], [4.768, 10.913, 2.693], [8.276, 10.292, 8.955], [9.058, 3.428, 6.341], [4.149, 10.235, 6.862], [1.01, 11.21, 6.274], [0.37, 4.587, 3.106], [8.939, 8.956, 0.772], [4.154, 8.536, 9.418], [8.615, 2.31, 3.743], [10.875, 11.012, 8.25], [2.458, 2.91, 4.273], [6.03, 3.375, 7.905], [10.8, 7.024, 4.587], [8.207, 4.864, 9.015], [2.502, 11.063, 9.0], [9.022, 4.983, 3.838], [5.448, 6.043, 8.914], [3.044, 5.014, 10.31], [5.487, 11.009, 9.144]], "O": [[11.015, 8.37, 10.457], [1.09, 1.795, 8.066], [4.086, 5.073, 4.598], [8.65, 5.852, 6.497], [5.075, 1.616, 1.012], [0.916, 1.884, 2.337], [4.087, 9.137, 0.827], [5.814, 4.257, 10.454], [4.248, 8.315, 3.497], [9.891, 3.471, 1.497], [9.144, 1.431, 9.463], [8.288, 8.464, 5.155], [6.555, 8.525, 8.21], [6.451, 8.785, 2.074], [10.764, 4.912, 7.947], [10.227, 6.045, 1.823], [2.573, 4.166, 6.661], [10.149, 9.247, 3.32], [1.163, 9.839, 3.899], [6.997, 1.713, 5.907], [1.932, 2.612, 10.777], [10.266, 10.97, 10.84], [7.461, 4.115, 1.769], [0.566, 4.753, 0.191], [0.151, 9.959, 1.281], [0.988, 7.778, 2.224], [4.597, 2.673, 5.752]], "Si": [[10.357, 9.436, 0.075], [1.651, 3.266, 2.838], [10.471, 5.819, 3.528], [6.141, 3.141, 6.253], [6.713, 9.828, 9.368], [11.05, 4.645, 1.541], [3.424, 3.806, 5.315], [9.178, 4.695, 7.629], [10.6, 11.033, 6.531], [0.936, 9.612, 5.569], [9.571, 11.293, 9.358], [4.861, 9.24, 2.358], [1.173, 0.159, 8.054], [2.22, 4.053, 0.071], [4.002, 10.321, 8.632], [8.308, 4.662, 5.353], [4.675, 5.531, 10.419], [5.752, 0.333, 1.647], [4.942, 8.302, 11.031], [6.511, 4.645, 8.874], [8.648, 3.658, 2.742], [8.589, 1.973, 5.418], [7.407, 9.562, 0.885], [3.54, 8.754, 6.474], [5.167, 7.581, 8.281], [9.84, 8.418, 4.752], [0.256, 9.096, 2.697]]}}, "structure_relaxed_by_dft": {"cubic_cell_side_angstrom": 11.387, "positions_angstrom": {"Ba": [[10.941, 3.023, 9.776], [5.114, 3.753, 2.552], [9.449, 7.971, 8.146], [7.848, 6.29, 0.287], [2.388, 0.419, 0.593], [2.263, 6.639, 4.006], [6.165, 6.885, 4.67], [1.929, 6.176, 7.881], [9.841, 0.531, 2.308], [1.849, 7.463, 11.351], [3.257, 0.431, 4.699], [3.539, 2.486, 8.656], [6.937, 10.506, 6.271], [6.832, 1.752, 10.244], [0.271, 2.894, 5.873]], "N": [[4.449, 7.401, 6.74], [7.237, 11.25, 1.106], [2.666, 4.009, 1.682], [6.66, 4.318, 5.19], [10.657, 9.359, 5.943], [1.979, 8.406, 6.082], [9.497, 0.607, 5.755], [4.915, 6.712, 0.188], [6.506, 8.999, 10.864], [4.793, 10.905, 2.719], [8.274, 10.293, 8.94], [9.039, 3.421, 6.344], [4.132, 10.234, 6.852], [1.014, 11.194, 6.263], [0.355, 4.57, 3.102], [8.937, 8.928, 0.773], [4.152, 8.53, 9.398], [8.593, 2.306, 3.735], [10.859, 11.018, 8.237], [2.448, 2.919, 4.28], [6.037, 3.358, 7.914], [10.799, 7.008, 4.588], [8.198, 4.877, 9.019], [2.49, 11.039, 9.004], [8.991, 4.99, 3.842], [5.441, 6.045, 8.905], [3.032, 5.01, 10.3], [5.48, 11.007, 9.127]], "O": [[11.003, 8.361, 10.415], [1.11, 1.799, 8.046], [4.099, 5.063, 4.612], [8.607, 5.846, 6.498], [5.056, 1.603, 0.993], [0.932, 1.871, 2.34], [4.082, 9.148, 0.835], [5.804, 4.26, 10.447], [4.244, 8.319, 3.518], [9.856, 3.457, 1.496], [9.147, 1.454, 9.468], [8.27, 8.45, 5.15], [6.563, 8.521, 8.2], [6.447, 8.764, 2.075], [10.75, 4.928, 7.927], [10.2, 6.033, 1.817], [2.556, 4.18, 6.67], [10.133, 9.213, 3.306], [1.158, 9.827, 3.878], [6.98, 1.701, 5.904], [1.951, 2.593, 10.785], [10.259, 10.962, 10.833], [7.427, 4.143, 1.774], [0.563, 4.733, 0.192], [0.163, 9.919, 1.261], [0.993, 7.742, 2.213], [4.566, 2.66, 5.786]], "Si": [[10.347, 9.42, 0.065], [1.647, 3.267, 2.838], [10.453, 5.803, 3.525], [6.121, 3.126, 6.259], [6.713, 9.829, 9.355], [11.021, 4.629, 1.537], [3.415, 3.806, 5.328], [9.158, 4.691, 7.623], [10.587, 11.018, 6.516], [0.938, 9.6, 5.554], [9.566, 11.292, 9.348], [4.861, 9.238, 2.367], [1.173, 0.158, 8.041], [2.221, 4.046, 0.082], [3.995, 10.309, 8.623], [8.281, 4.651, 5.353], [4.661, 5.532, 10.412], [5.758, 0.339, 1.651], [4.935, 8.303, 11.018], [6.502, 4.648, 8.864], [8.616, 3.662, 2.741], [8.57, 1.966, 5.41], [7.408, 9.547, 0.887], [3.553, 8.751, 6.427], [5.169, 7.583, 8.259], [9.827, 8.397, 4.748], [0.257, 9.063, 2.685]]}}, "run_times": ["melt and quench on the learned potential PET-MAD-S 1.6 (with VASP's single points, to correct its pressure), 6 runs (97 to 103 atoms): 4,763 to 7,228 s each on 4 vCPUs (AMD EPYC, Intel Xeon).", "r²SCAN+rVV10 relaxation in VASP, 6 runs (97 to 103 atoms): 322 to 1,821 s each on 16 vCPUs (AMD EPYC, Intel Xeon).", "r²SCAN response to a field in VASP, 4 runs (97 to 103 atoms): 1,159 to 1,853 s each on 16 vCPUs (AMD EPYC, Intel Xeon).", "r²SCAN+rVV10 force constants in VASP, 4 runs (97 to 103 atoms): 706 to 917 s each on 16 vCPUs (AMD EPYC).", "r²SCAN+rVV10 elastic constants in VASP, 6 runs (97 to 103 atoms): 616 to 1,495 s each on 16 vCPUs (AMD EPYC, Intel Xeon).", "HSE06 levels in VASP, 4 runs (97 to 103 atoms): 185 to 476 s each on 16 vCPUs (AMD EPYC, Intel Xeon).", "r²SCAN optical spectrum in VASP, 4 runs (97 to 103 atoms): 440 to 859 s each on 16 vCPUs (AMD EPYC, Intel Xeon)."]}